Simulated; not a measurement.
{"formula": "SrMg4In4", "space_group": "P4_2/nmc", "property": "orbital make-up of the electronic states", "method": {"name": "r²SCAN, with Löwdin's projections of the states", "program": "our DFT code", "known_error": "In our tests on 61 crystals, our DFT code and VASP agreed within 0.05 eV on a centre and 1 point on a share nine times in ten, but another choice of orbitals often changes a share by 10 to 60% of itself, and typically moves a centre by 0.1 eV, or by 0.3 for an early metal's d and 0.7 for a metal's p."}, "notes": ["Our DFT code projects the states on free atoms' orbitals, made orthogonal by Löwdin's method, and our own script averages over energy, so counts and shares are approximate.", "A shell's centre is the mean energy of the middle 80% of its filled states, over all its element's atoms, and its marks are the means around their 10% and 90% points. Its count includes its share of the bonds, so a formally empty shell has one too.", "Energies are from the Fermi level, and states are counted down to −17 eV. A shell may have gaps between its marks, so its centre is a mean and needn't be a level. Weight in a distant band can pull a mark far out, and the centre too.", "Densities of states are of both spins, and are converged to about 5%, except beside narrow peaks and in dips. Those at the Fermi level are averaged over about 0.1 eV, so beside a steep edge they take in its tail.", "The rest of the states lies in shells that aren't named, such as most elements' outer s, or in no orbital, as between the atoms. Most metals' empty p shells aren't projected on, so their neighbours' counts and shares take in part of that weight.", "The empty d shell of Sr is projected on for the shares, and not for the counts.", "The d shell of Sr is wide enough to take in part of the neighbours' states, so its weight at the Fermi level can be too high.", "These states are calculated without spin–orbit coupling, which would split In 5p."], "structure": {"origin_choice": 2, "cell": {"a": 6.976, "c": 9.858}, "sites": [["Sr", "2a", 0.75, 0.25, 0.75], ["Mg", "8g", 0.25, 0.0173, 0.6581], ["In", "8g", 0.25, 0.0369, 0.9531]], "relaxed_in": "r²SCAN", "starting_structure": "a calculated one from the Alexandria database"}, "values": {"filled_shells": {"In 5s": {"electrons_per_atom": 1.5, "centre_eV": -5.56, "lower_mark_eV": -7.8, "upper_mark_eV": -1.8}, "In 5p": {"electrons_per_atom": 3.0, "centre_eV": -2.29, "lower_mark_eV": -5.6, "upper_mark_eV": -0.5}}, "states_at_the_fermi_level_per_eV_per_atom": 0.34, "mean_states_per_eV_per_atom_in_ranges_from_the_fermi_level": {"−1.5 to 0 eV": 0.43, "−0.3 to 0 eV": 0.34, "0 to 0.3 eV": 0.39, "0 to 1.5 eV": 0.39}, "shares_at_the_fermi_level_percent": {"In 5p": 63, "Sr 4d": 11, "In 5s": 10, "the rest": 17}, "states_at_the_fermi_level_per_eV_per_atom_of_its_element": {"Sr 4d": 0.33, "In 5s": 0.077, "In 5p": 0.48}}, "ground_state": {"method": "r²SCAN", "program": "our DFT code", "energy_above_hull_meV_per_atom": 90, "magnetic_order": "none"}, "notes_on_the_results": {"notes": ["Within 1.5 eV of the Fermi level the density of states, per eV and atom and averaged over about 0.1 eV, is highest (0.55) at the upper end of that range. Within 1.5 eV of the Fermi level it is lowest (0.24) at +0.70 eV."]}, "run_times": {"this_property": ["Our DFT code, r²SCAN single point with density of states, 2 runs (18 atoms, 100 k-points, 700-point k-mesh for the density of states): 38 s each on 16 vCPUs (Intel Xeon).", "Of these, the runs added for the analysis of the shells (methods run: r²SCAN) used 10 vCPU-minutes.", "Of these, the runs added for the analysis of the Fermi level (methods run: r²SCAN) used 10 vCPU-minutes.", "A calculation may also rest on runs that weren't added for it."]}}